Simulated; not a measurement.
{"formula": "CeAm2O4", "space_group": "Pbam", "property": "relaxed structure and formation energy", "method": {"name": "r²SCAN+U (U = 1 eV on Ce)", "program": "dft", "known_error": "On oxides and halides of Ce and uranium in our tests, it missed measured formation enthalpies by 0.04 eV per atom on average."}, "notes": ["DFT took every step of the relaxation. No distortion of lower symmetry was looked for, except any that an order of spins or orbitals brings, so the crystal may be unstable against one.", "The values with spin–orbit coupling rest on a further run, with no atom moved and the spins started along c. All the others leave it out.", "The hull is built from a list of measured and predicted phases of these elements, in the same method. Most of those were relaxed by a learned potential and then loosely by DFT, which in a few left the potential's cell as it was.", "The energies of the metals with a U, and of O₂, F₂ and Cl₂, each have a shift that is fitted to measured formation enthalpies.", "The density takes Am's mass number as 243.", "The states at the Fermi level are averaged over about 0.1 eV.", "A label such as O1 counts that element's sites, in the structure's order.", "The formation energy is relative to Ce's fitted energy, distorted double hcp Am (antiferromagnetic in r²SCAN, unlike the real metal) and O₂'s fitted energy.", "Nearly all the compounds of Am from which the hull is built are copies of like elements' compounds, so a missing competing phase is likelier than usual.", "A partly filled 5f shell has several states in r²SCAN, and a calculation can end in one that is up to 0.1 eV per atom above the lowest, with another gap and another ranking of the magnetic orders. In our tests against measurement, r²SCAN bound trivalent americium too weakly, by about 0.8 eV for each Am atom, and tetravalent by 0.4. So it can make americium divalent where it really isn't.", "The moments on americium are the spins alone, without the orbital moment. In trivalent americium, the usual kind, the orbital moment cancels the spin, so americium may really have no moment.", "Americium has no stable isotope, so this crystal is radioactive.", "The electrons with a U may settle in several states, and this is the lowest that a search found in this cell. The moment on Ce is the spin alone, without the orbital moment, which opposes the spin and is usually larger.", "The formation energy isn't corrected for spin–orbit coupling.", "r²SCAN+U can choose the wrong magnetic order, or give one to a crystal that really has none."], "caution": "Some of these results are doubtful; see the notes after them.", "values": {"formation_energy_eV_per_atom": -3.362, "energy_above_hull_meV_per_atom": 2, "band_gap_eV": 0.0, "states_at_fermi_level_per_eV_per_atom": 1.13, "unenhanced_sommerfeld_coefficient_mJ_per_K2_per_mol_of_atoms": 2.67, "density_g_per_cm3": 10.2, "volume_Å3_per_atom": 16.06, "magnetic_order": "ferromagnetic", "kind_of_order_is_decided_in_this_method": false, "net_moment_μB_per_formula_unit": 14.0, "band_gap_with_spin_orbit_eV": 0.0, "states_at_fermi_level_with_spin_orbit_per_eV_per_atom": 0.93, "dimensions_of_bonding": 3, "is_polar": false, "nearest_neighbours_Å": {"Am–O": 2.32, "Ce–O": 2.39}, "neighbours": {"Ce": "6 O (4 at 2.39 and 2 at 2.41 Å) [CeO₆ octahedron, angles 81 to 99°]", "Am": "7 O (6 at 2.32 to 2.52 and 1 at 3.27 Å)", "O1": "1 Ce at 2.41 Å and 4 Am (2 at 2.51 and 2 at 2.52 Å)", "O2": "3 Am (1 at 2.32, 1 at 2.43 and 1 at 3.27 Å) and 2 Ce at 2.39 Å"}, "shortest_distances_of_other_pairs_Å": {"Am–Am": 3.37, "Ce–Ce": 3.64, "Ce–Am": 3.72}, "lowest_mixture_of_other_formulas": [{"formula": "Am2O3", "space_group": "Ia-3", "share_of_atoms": 0.357, "formation_energy_eV_per_atom": -3.304}, {"formula": "Ce2O3", "space_group": "Ia-3", "share_of_atoms": 0.357, "formation_energy_eV_per_atom": -3.795, "structure_is_from": "the Materials Project"}, {"formula": "AmO", "space_group": "P6_3mc", "share_of_atoms": 0.286, "formation_energy_eV_per_atom": -2.901, "structure_is_by_analogy": true}], "energy_above_that_mixture_meV_per_atom": 2}, "structure": {"cell": {"a": 5.98, "b": 10.328, "c": 3.64}, "sites": [["Ce", "2a", 0, 0, 0], ["Am", "4h", 0.0505, 0.325, 0.5], ["O", "4g", 0.1647, 0.7875, 0], ["O", "4h", 0.2523, 0.0308, 0.5]], "relaxed_in": "r²SCAN+U (U = 1 eV on Ce)", "before_relaxation": {"source": "a guess, made by putting other elements into another crystal's structure, with its cell estimated from like compounds, by learned potentials and a fit to DFT's volumes", "space_group": "Pbam", "cell": {"a": 6.017, "b": 10.307, "c": 3.591}, "sites": [["Ce", "2a", 0, 0, 0], ["Am", "4h", 0.0565, 0.3244, 0.5], ["O", "4g", 0.1571, 0.7936, 0], ["O", "4h", 0.2444, 0.0358, 0.5]]}}, "notes_on_the_results": {"notes": ["Two compounds that might be among its lowest competing phases, Ce₁₅AmO₂₄ (structure by analogy, space group C2, with 40 atoms in its primitive cell) and Ce₅Am₁₁O₂₄ (structure by analogy, space group P1, with 40 atoms in its primitive cell), went uncalculated, so the energy above the hull may be too low.", "Through its 6 O, Ce shares edges with 2 Ce and 8 Am, and corners with 4 Am. Through its 7 O, Am shares faces with 2 Am, edges with 4 Ce and 3 Am, and corners with 2 Ce and 6 Am.", "Another structure of this formula, one built by analogy with a form of CePu₂O₄, in space group Fd-3m, lies 99 meV per atom above the crystal.", "The relaxed crystal is itself among the listed phases, one built by analogy with a form of Sr₂CeO₄.", "The magnetic order is undecided, since the lowest states are too close to rank with confidence.", "Occupations of the f shells' natural orbitals, out of 1 for each spin, with U = 1 eV on Ce: Ce, majority 0.90, 0.06, 0.05, 0.04, 0.02, 0.01 × 2 and minority 0.04, 0.03, 0.02, 0.01 × 3, 0.00.", "r²SCAN puts the filled 5f levels of americium too high and the empty ones too low, which can close a gap, and then makes its magnetic order unreliable. Such salts are usually insulators, so the real crystal may well have a gap.", "Spin–orbit coupling's change in the states at the Fermi level is so large that it may come from a sharp peak in the density of states, and is then unreliable."]}, "run_times": {"relaxation_and_ground_state": ["r²SCAN+U single point, 11 runs (14 atoms, spin-polarised): from 53 s (30 k-points, light settings) to 5.1 min (120 k-points, light settings) on 4 vCPUs (Intel Xeon), summing to 31 min.", "r²SCAN+U single point, 25 runs (spin-polarised): from 58 s to 13 min (both of those: 14 atoms, 120 k-points, light settings) on 16 vCPUs, summing to 81 min.", "r²SCAN+U search for the lowest filling of the orbitals, 2 runs (14 atoms, 18 k-points, spin-polarised, light settings): 52 to 89 s each on 4 vCPUs (Intel Xeon).", "r²SCAN+U relaxation, 2 runs (14 atoms, 180 k-points, spin-polarised, 7 steps): 7.2 to 14 min each on 16 vCPUs (Intel Xeon).", "r²SCAN+U single point with band energies, 2 runs (14 atoms, 392 k-points, spin-polarised): 1.8 min (bands at 8 k-points) and 2.7 min (bands at 197 k-points) on 16 vCPUs (Intel Xeon).", "r²SCAN+U single point with density of states (14 atoms, 96 k-points, 768-point k-mesh for the density of states, spin-polarised): 2.0 min on 16 vCPUs (Intel Xeon).", "r²SCAN+U+SOC single point with density of states (14 atoms, 96 k-points, 768-point k-mesh for the density of states): 15 min on 16 vCPUs (Intel Xeon).", "Together these used 35 vCPU-hours."]}}